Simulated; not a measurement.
{"step": "cyclo[CH(SiI)CHCHCHCH]* → (Cp)* + SiI*", "abbreviations": {"Cp": "cyclopentadienyl, C5H5"}, "face": "Mo₅Si₃(110)", "about": "Part of a network of reactions for the thermal atomic layer deposition of Mo5Si3 on itself. The slab was cut from the crystal at rev-vdW-DF2's lattice (a = 9.661, c = 4.905 Å), and is 6.8 Å thick, with its lowest 39% of atoms held and Si outermost. In rev-vdW-DF2 it had the lowest surface energy of 18 endings of 3 low-index faces that aren't polar, each in its smallest cell, at chemical potentials midway between those of the film's equilibria with its two neighbouring solids. In rev-vdW-DF2's tests of this slab with Cl, CO and an adatom, a finer k-mesh than the energies' moved an energy of adsorption by up to 0.01 eV (0.7%), a wider cell (where the site was the same) by 0.010 eV (0.5%), and more held layers by 0.11 eV (5.8%), where the percentages are of those energies' mean size.", "method": "Plane-wave PAW DFT in our DFT code. rev-vdW-DF2 made the structures and vibrations, from starts that learned potentials proposed, and r²SCAN+rVV10, optB88-vdW and RPBE are single points on those structures. optB88-vdW is close kin to rev-vdW-DF2, so their agreement shows little, and RPBE has no dispersion, so it binds large fragments too weakly. A star marks what is adsorbed. Each fragment is alone in its cell on a clean face, where a film that grows is crowded and rough. Energies are electronic, with no zero-point energy unless they say so. The slab is Mo30Si24, with its lowest 21 atoms held, in a cell of 1.01 nm² by 25 Å, with a dipole correction. Its k-mesh is 2×2 shifted for structures and 3×3 for energies, which are extrapolated from a Gaussian smearing of 0.2 eV. Each energy had a search for lower electronic states. rev-vdW-DF2's also tested for a magnet, and the other methods have spin only where it found one. Wavenumbers are with the slab held still, so by the reduced mass the stretch of a bond to one of its atoms is too low, by up to about half where that atom is much the lighter. Reactants and products are each at their lowest found, and apart, from runs that aren't among those timed here. Atoms count as bonded within 1.22 times the sum of their covalent radii plus 0.1 Å, and hollows of different stacking aren't told apart.", "search": "The learned potential PET-MAD began 18 scans and 40 guesses with the bonds half made, and refined the lowest, which it also tried at 24 other places. Another learned potential climbed from 32 copies of the lowest tops. A second search began from a low pose of cyclo[CH(SiI)CHCHCHCH]* that DFT had relaxed. DFT tried 3 of the lowest paths, and a lower one may exist. Moves between sites and conformers are taken to be faster than the step. One calculator jumped between all these structures, which is the likely cause of any warning on its trajectory's energy.", "known_errors": ["Against 15 barriers of small molecules on Ru, Rh, Ir and NiAl, derived from measurements (three are those of functionals that match molecular beams, one of them RPBE), the mean absolute error was 0.41 eV (46% of the mean size) in rev-vdW-DF2, 0.50 (55%) in r²SCAN+rVV10, 0.35 (39%) in optB88-vdW and 0.16 (18%) in RPBE. On average rev-vdW-DF2 put the 7 from the gas 0.56 eV (77%) too low, the 5 splittings on the surface 0.29 eV (31%) too low and the 3 recombinations 0.28 eV (22%) too high. In rev-vdW-DF2, 29 differences between them of over 0.2 eV (0.87 on average) were 58% off, and 86% had the right sign. So rev-vdW-DF2 missed our pass mark (0.2 eV and 25%, with differences under 50% off and 85% right in sign). RPBE met it. Trends between faces are barely tested. No measured case had a halogen, a precursor or a large ligand, or was on Mo or a silicide.", "A random 162 steps were searched again on PET-MAD alone, about three times as hard and from another seed. In rev-vdW-DF2 its top was over 0.1 eV lower (about 14% of a typical barrier) in 24, and that much higher in 11. Only 10 of the lower ones were converged saddles that lead to the products, and those were at most 0.5 eV lower.", "As a test of the program alone, VASP made r²SCAN+rVV10 single points on the same structures for 1099 steps of smaller fragments without spin. Its barriers differed from our DFT code's by a mean 0.004 eV (0.6% of their mean size), and by at most 0.03."], "outcome": "The top is a saddle that was converged on DFT's forces, with a negative curvature along its mode. DFT relaxations from its two sides gave the structures before and after it. Those could stop at 0.05 eV/Å, so either may be a shelf and no true minimum.", "top_above_the_reactants_eV": {"rev-vdW-DF2": 0.81, "r²SCAN+rVV10": 1.02, "optB88-vdW": 0.58, "RPBE": 0.41, "range": "0.61 eV, 87% of their mean size (0.44 eV without RPBE)"}, "reaction_energy_eV": {"rev-vdW-DF2": 0.41, "r²SCAN+rVV10": 0.53, "optB88-vdW": 0.21, "RPBE": -0.04, "range": "0.57 eV, 192% of their mean size (0.32 eV without RPBE)", "signs": "differ, but only by RPBE's"}, "rates": {"about": "By transition-state theory, at kT/h over the highest in free energy of the top and the two sides, with no tunnelling, diffusion or count of equivalent paths. Where two fragments meet, a constant is per site, and is to be multiplied by both coverages. The adsorbate's atoms vibrate harmonically on a rigid slab, with imaginary modes and those under 50 cm⁻¹ raised to that, which understates the entropy of what is loosely bound.", "°C": [200, 300, 400], "forward": {"rev-vdW-DF2_zero_point_change_to_the_top_eV": -0.04, "rev-vdW-DF2_prefactor_over_the_top_at_300_°C_per_s": "5.9e+13", "log10_rate_constant_per_s": {"rev-vdW-DF2": [5.5, 7.0, 8.0], "r²SCAN+rVV10": [3.2, 5.1, 6.5], "optB88-vdW": [7.9, 9.0, 9.8], "RPBE": [9.7, 10.5, 11.0], "range": [6.5, 5.4, 4.5], "range_without_RPBE": [4.7, 3.9, 3.3]}}, "backward": {"rev-vdW-DF2_zero_point_change_to_the_top_eV": -0.02, "rev-vdW-DF2_prefactor_over_the_top_at_300_°C_per_s": "8.2e+12", "log10_rate_constant_per_s": {"rev-vdW-DF2": [8.8, 9.6, 10.1], "r²SCAN+rVV10": [7.9, 8.8, 9.4], "optB88-vdW": [9.2, 9.9, 10.4], "RPBE": [8.3, 9.1, 9.7], "range": [1.3, 1.1, 1.0], "range_without_RPBE": [1.3, 1.1, 1.0]}}}, "in_rev-vdW-DF2": {"apart": {"cyclo[CH(SiI)CHCHCHCH]*": "I to 2 Mo; Si to 3 Mo and 3 Si; C to 1 Mo (×2); C to 1 Si (×2)", "(Cp)*": "C to 1 Si (×2); C to 1 Mo", "SiI*": "Si to 2 Mo and 1 Si"}, "along_the_path": {"before": {"eV_against_the_top_on_the_structures_mesh": -0.58, "parting_Si2–C3_Å": 1.98, "bonded": "Si to 2 Mo; C to 1 Si (×2)"}, "top": {"eV_against_the_top_on_the_structures_mesh": 0.0, "parting_Si2–C3_Å": 2.78, "bonded": "Si to 2 Mo and 1 Si; C to 1 Si (×2)"}, "after": {"eV_against_the_top_on_the_structures_mesh": -0.08, "parting_Si2–C3_Å": 3.4, "bonded": "Si to 2 Mo and 1 Si; C to 1 Si (×2)"}}, "at_the_top": {"bonds_to_the_slab_Å": {"Si2–Mo(s)": [2.45, 2.45], "Si2–Si(s)": [2.93], "C9–Si(s)": [1.96], "C11–Si(s)": [2.0]}, "own_bonds_Å": {"I1–Si2": 2.54, "C3–C5": 1.42, "C5–C7": 1.38, "C7–C9": 1.48, "C3–C11": 1.48, "C9–C11": 1.54}, "bader_charge_e": -1.12, "bader_charges_e": {"I1": -0.47, "Si2": 0.28, "C3": -0.09, "C5": -0.02, "C7": -0.05, "C9": -0.56, "C11": -0.5}, "work_function_eV": {"clean": 4.92, "with_it": 4.46}, "d_band_centre_of_the_bonded_atoms_when_clean_eV": -0.32, "largest_move_of_a_slab_atom_Å": 0.15, "wavenumbers_cm-1": "125i 23 40 68 102 112 171 190 238 288 355 391 567 629 705 731 765 801 866 897 921 943 977 1019 1050 1082 1159 1212 1287 1376 1433 2921 2988 3090 3100 3112", "structure_Å": "I1 0.00 0.00 2.89; Si2 1.36 -1.05 1.02; C3 3.70 -0.87 2.50; H4 2.90 -0.35 3.02; C5 3.96 -2.26 2.59; H6 3.22 -3.01 2.89; C7 5.27 -2.53 2.25; H8 5.73 -3.52 2.24; C9 5.99 -1.28 1.92; H10 6.87 -1.08 2.56; C11 4.91 -0.18 2.01; H12 5.19 0.72 2.57; Si(s) -0.30 0.37 -0.93; Mo(s) 2.48 -0.26 -1.00; Mo(s) 0.61 -2.39 -0.88; Si(s) 6.61 -1.33 0.07; Si(s) 4.78 0.40 0.10"}}, "doubts": ["Some of these results are doubtful; see the notes after them."], "notes_on_the_results": {"doubts": ["cyclo[CH(SiI)CHCHCHCH]* is 0.15 eV higher in rev-vdW-DF2 in the lowest pose found with no bond past the usual limit."]}, "run_times": ["a search for a fragment's poses with the learned potential PET-MAD (66 atoms): 579 s on 16 vCPUs (Intel Xeon).", "a search for a step's saddles with the learned potential PET-MAD, 2 runs (66 atoms): 934 to 1,941 s each on 16 vCPUs (AMD EPYC, Intel Xeon).", "rev-vdW-DF2 search for a saddle and its ends in our DFT code, with the learned potential PET-MAD choosing the steps, 3 runs (66 atoms): 491 to 702 s each on 16 vCPUs (Intel Xeon).", "rev-vdW-DF2 relaxation of a slab in our DFT code (54 atoms): 20 s on 16 vCPUs (AMD EPYC).", "rev-vdW-DF2 single point on a slab in our DFT code, with a search for lower electronic states, 3 runs (54 to 66 atoms): 17 to 289 s each on 16 vCPUs (AMD EPYC, Intel Xeon).", "r²SCAN+rVV10 single point on a slab in our DFT code, with a search for lower electronic states, 2 runs (54 to 66 atoms): 51 to 122 s each on 16 vCPUs (AMD EPYC, Intel Xeon).", "optB88-vdW single point on a slab in our DFT code, with a search for lower electronic states, 2 runs (54 to 66 atoms): 41 to 69 s each on 16 vCPUs (Intel Xeon).", "RPBE single point on a slab in our DFT code, with a search for lower electronic states, 2 runs (54 to 66 atoms): 30 to 41 s each on 16 vCPUs (AMD EPYC, Intel Xeon).", "searches for saddles and their ends with a learned potential, and not DFT (66 atoms): 24 s on one shared H100.", "rev-vdW-DF2 force constants of an adsorbate by finite differences in our DFT code, 2 runs (66 atoms): 622 to 748 s each on 16 vCPUs (Intel Xeon)."]}